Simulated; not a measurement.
{"formula": "MoPd6Al", "space_group": "P4/mmm", "property": "magnetic ground state among collinear orders", "method": {"name": "r²SCAN", "program": "dft", "known_error": "On metals with no moment on V to Ni or in an f shell in our tests, it told rightly whether a magnet has a net moment or is an antiferromagnet in 4 of 7, gave moments to 7 of 18 that have no magnetic order, and made weak magnets' moments several times too large. Its competing phases and elements may have used any of our builds. Put on one zero, their energies agreed within 0.13 meV per atom in nine of ten, but about one magnetic run in fifty ended in another state."}, "notes": ["The moments are spins alone, and a site's is that within a sphere whose radius is about 0.4 of its atom's shortest bond.", "A label such as Pd1 counts that element's sites, in the structure's order.", "r²SCAN can give a metal moments that are too large, or that the real one lacks, and can choose the wrong order."], "caution": "Some of these results are doubtful; see the notes after them.", "values": {"magnetic_order": "antiferromagnetic", "kind_of_order_is_decided_in_this_method": true, "net_moment_μB_per_formula_unit": 0.0, "site_moments_μB": {"Mo": [1.0, -1.0], "Pd1": [0.03, -0.03]}, "list_of_orders": [{"order": "the ground state's order (spins opposed in none of the Mo–Mo pairs at 3.89 Å and all at 7.79 Å)", "energy_meV_per_magnetic_atom": -5.9}, {"order": "parallel spins", "energy_meV_per_magnetic_atom": 0}, {"order": "spins opposed in all of the Mo–Mo pairs at 3.89 Å and all at 7.79 Å", "energy_meV_per_magnetic_atom": 12.4}, {"order": "spins opposed in all of the Mo–Mo pairs at 3.89 Å and half at 7.79 Å", "energy_meV_per_magnetic_atom": 18.6}]}, "structure": {"cell": {"a": 3.888, "c": 7.79}, "sites": [["Mo", "1a", 0, 0, 0], ["Pd", "1c", 0.5, 0.5, 0], ["Pd", "1d", 0.5, 0.5, 0.5], ["Pd", "4i", 0, 0.5, 0.2491], ["Al", "1b", 0, 0, 0.5]], "relaxed_in": "r²SCAN", "starting_structure": "a calculated one from the Alexandria database"}, "ground_state": {"method": "r²SCAN", "program": "dft", "energy_above_hull_meV_per_atom": 47}, "notes_on_the_results": {"notes": ["By their coarse meshes of k-points, the list's energies can be several meV off.", "Spins are parallel out to 5.50 Å, and opposed in 1/3 of the Mo–Mo pairs at 7.78 Å and in half at 8.70 Å. The spins form alternating (001) layers, 7.8 Å apart.", "This is the lowest state found from eight collinear starts. The list's distances and energies, per Mo, are from rougher runs with fewer k-points, on the structure relaxed from parallel spins. With the full k-points, and relaxed only where that promised a gain, this state lies 5.2 meV per Mo below parallel spins. Relaxing this order promised next to no gain, so its structure is the one to which the parallel start relaxed. The list leaves out further states, from +20 up."]}}